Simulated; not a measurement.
{"formula": "LiSbBr6", "space_group": "C2/m", "property": "effective masses", "method": {"name": "r²SCAN+rVV10 without spin–orbit coupling or phonons, as the bare bands' conductivity masses, averaged over each edge's carriers at 300 K", "program": "The DFT code and BoltzTraP2 26.3.1"}, "notes": ["A carrier's mass is the harmonic mean over directions.", "The distance to the next band is the least at one k-point, among the states within 0.1 eV of the edge.", "Coordinates of k are in the reciprocal axes of the conventional cell."], "caution": "Some of these results are doubtful; see the notes after them.", "values": {"electron_mass_mₑ": 0.39, "electron_masses_by_direction_mₑ": {"along b": 0.31, "along a": 0.36, "normal to the ab plane": 0.6}, "electron_density_of_states_mass_mₑ": 0.39, "effective_density_of_conduction_states_at_300_K_per_cm3": 6.1e+18, "conduction_bottom_at": "Γ", "distance_to_the_next_conduction_band_eV": 4.78, "hole_mass_mₑ": 3.9, "hole_masses_by_direction_mₑ": {"at 19° from the normal to the bc plane": 2.1, "along b": 5.8, "at 19° from c": 9.5}, "hole_density_of_states_mass_mₑ": 6.4, "effective_density_of_valence_states_at_300_K_per_cm3": 4e+20, "valence_top_at": "zone-boundary point k = (1, 0, −0.5)", "distance_to_the_next_valence_band_eV": 0.06}, "structure": {"cell": {"a": 8.462, "b": 13.144, "c": 6.679, "beta": 129.51}, "sites": [["Li", "2a", 0, 0, 0], ["Sb", "2c", 0, 0, 0.5], ["Br", "4i", 0.3169, 0, 0.5252], ["Br", "8j", 0.1593, 0.1364, 0.8576]], "relaxed_in": "r²SCAN+rVV10", "starting_structure": "a calculated one from the Alexandria database"}, "ground_state": {"method": "r²SCAN+rVV10", "program": "dft", "energy_above_hull_meV_per_atom": 36, "magnetic_order": "none"}, "notes_on_the_results": {"notes": ["The gap of these bands, 0.85 eV, is well under HSE06's with spin–orbit coupling, 1.54, so their edges may be other states than the real ones, or have other shapes.", "The remaining notes are on the crystal's structure and ground state.", "At its size, the gap in r²SCAN+rVV10 is typically 20 to 40% too narrow, by our tests, and can be under half the real one."], "on_the_method": {"known_error": "We have no test on bands as narrow as its holes', whose masses depend strongly on the functional, and whose real carriers often hop as small polarons."}}, "run_times": {"this_property": ["r²SCAN+rVV10 single point with band energies, 6 runs (8 atoms, 72 k-points): from 7 s (bands at 126 k-points) to 21 s (bands at 320 k-points) on 16 vCPUs (Intel Xeon), summing to 84 s.", "BoltzTraP2, band interpolation and Boltzmann transport (8 atoms, 6 bands, 704 irreducible k-points): 23 s on 4 vCPUs (AMD EPYC).", "Together these used 24 vCPU-minutes."]}}